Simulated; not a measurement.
{"formula": "Y3Sc3CoIn2", "space_group": "P-62m", "property": "magnetic moments under pressure", "method": {"name": "r²SCAN, from cells of slightly less and more volume with the shape and atoms relaxed, at 0 K", "program": "dft", "known_error": "In our tests of r²SCAN on three strongly magnetic metals, the net moment's fall with pressure was within 12% of the measured one in two of them, but three times too small in YFe₂, and in 29 crystals whose d ln m/d ln V was 1 or more, another meta-GGA found no magnetic order in half, and typically differed by a factor of two in the rest."}, "notes": ["The remaining notes are on the crystal's structure and ground state.", "r²SCAN puts the magnetic metals Cr, Fe and Co too low in energy beside many of their compounds, so one that has been made can seem unstable, most of all where that element is among its competing phases.", "r²SCAN can give a metal moments that are too large, or that the real one lacks, and can choose the wrong order."], "values": {"log_moment_slope_with_log_volume": 0.8, "hydrostatic_bulk_modulus_GPa": 63.5}, "structure": {"cell": {"a": 8.333, "c": 3.735}, "sites": [["Y", "3f", 0.3936, 0, 0], ["Sc", "3g", 0.7728, 0, 0.5], ["Co", "1a", 0, 0, 0], ["In", "2d", "1/3", "2/3", 0.5]], "relaxed_in": "r²SCAN", "starting_structure": "a calculated one from the Alexandria database"}, "ground_state": {"method": "r²SCAN", "program": "dft", "energy_above_hull_meV_per_atom": 32, "magnetic_order": "ferromagnetic"}, "notes_on_the_results": {"notes": ["With 2% less and more volume (steps of 0.02 in ln V), and the shape and atoms relaxed, in the same magnetic order, the pressure changes by +1.32 and −1.22 GPa, which is a bulk modulus of 63.5 GPa. Each 1% of volume changes a by 0.33% and c by 0.35%.", "The integral of the spin density's size, which is 0.42 μB per atom, changes by −1.60% when squeezed and by +1.60% when stretched, so d ln m/d ln V is 0.80. The net moment changes by +0.028 and −0.028 μB per formula unit."]}, "run_times": {"this_property": ["r²SCAN relaxation in a fixed cell, 5 runs (9 atoms, 468 k-points, spin-polarised): from 28 s (1 step) to 57 s (4 steps) on 16 vCPUs (AMD EPYC), summing to 3.1 min."]}}